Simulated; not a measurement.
{"property": "segregation of a dopant, solute or vacancy to a planar fault", "host": "Al", "host_structure": "fcc", "fault": "coherent twin boundary on (1 1 1)", "guest": "Te on a site of Al", "series": ["Guests on sites of Al at the coherent twin boundary on (1 1 1) in fcc Al"], "definition": "A segregation energy is that of the cell with the guest at a site, less that with it at the reference, 9.2 Å from the fault's middle. A negative one means that the fault binds the guest.", "method": "r²SCAN in VASP 6.6.1, with plane waves and PAW, in a fixed periodic cell of 192 sites, in which the faults lie 18 Å apart and the guest 9.8 Å from its images. The learned potential PET-MAD, which knows no charge, relaxed 15 starts, with the guest or its neighbours pushed off each site. r²SCAN relaxed every atom, from each ideal site, with no shake to break a start's symmetry. It took the PAW files Al and Te_GW, and our own optimiser moved the atoms. Any Bader charges are critic2's, on VASP's grid, and any moments are within the PAW spheres. The plane waves had a cutoff of 350 eV, with Gaussian smearing of 0.2 eV, and energies are taken to zero width. It was relaxed on 4×4×1 k-points, and its energy is on 10×10×2. Each final structure was run with and without spin, on the coarser mesh, and the lower state kept. PBEsol and RPBE repeated the main sites as single points on r²SCAN's structures, at 350 and 350 eV. The structures were scaled by 1.007 for PBEsol and 1.018 for RPBE, which brings the pure host to that functional's own volume. There is no spin–orbit coupling, and no vibration or temperature. Neighbours are listed out to 3.44 Å, or to 1.22 times the nearest one's distance if that is more. The clean fault's and the perfect crystal's values are from smaller cells, with their own meshes and cutoffs.", "known_errors": "No segregation energy has been checked directly. The changes that they imply in an intrinsic fault's energy missed their check against four measured alloys of Cu and Ag, with 5 to 10% of solute: all fell, as measured, but the median error was 75% (8 mJ/m²), and the three of Cu fell too far. Wider or longer cells, or denser k-meshes, moved the energies of ten substitutional solutes in nonmagnetic elemental metals by 0.005 eV (5%) on average, and at most by 0.02. Larger cells weren't tried in compounds. A search with three times the starts and no symmetry changed one of 13 cases drawn at random, none of them an interstitial, by over 0.01 eV. That was Ni in TiN, by 0.06, which can leave its site in several directions. A metal's expansion is an estimate, corrected by the finer mesh's stress and a guessed stiffness, and can differ by 0.05 Å from its relaxed structure's. Any checks and tests that are quoted were made in another program, our DFT code, on like cells. On six nonmagnetic solutes in metals, the two programs' segregation energies differed on average by 0.005 eV (6%) in r²SCAN, and 0.006 (9%) in PBEsol and RPBE.", "segregation_energy_on_the_site_nearest_the_fault's_middle_eV": {"r2SCAN": -0.129, "PBEsol": -0.122, "RPBE": -0.123}, "agreement": "The methods agree on the sign. They span 0.007, or 6% of their mean size.", "sites": [{"height_ang": 0.0, "segregation_energy_eV": {"r2SCAN": -0.129, "PBEsol": -0.122, "RPBE": -0.123}, "r2SCAN": {"without_the_guest": {"stacking": "hexagonal", "neighbours_ang": "6 Al at 2.821, 6 Al at 2.838"}, "neighbours_ang": "6 Al at 2.913, 6 Al at 2.956", "move_off_the_site_ang": 0.0, "bader_charge_e": -1.5, "segregation_on_the_coarser_mesh_eV": -0.144}}, {"height_ang": -2.32, "segregation_energy_eV": {"r2SCAN": -0.039, "PBEsol": -0.054, "RPBE": -0.058}, "r2SCAN": {"without_the_guest": {"stacking": "cubic", "neighbours_ang": "9 Al at 2.820, 3 Al at 2.838"}, "neighbours_ang": "9 Al at 2.912, 3 Al at 2.976", "move_off_the_site_ang": 0.05, "bader_charge_e": -1.6, "segregation_on_the_coarser_mesh_eV": -0.067}}, {"height_ang": -4.62, "segregation_energy_eV": {"r2SCAN": -0.02}, "r2SCAN": {"without_the_guest": {"stacking": "cubic", "neighbours_ang": "9 Al at 2.820, 3 Al at 2.824"}, "neighbours_ang": "6 Al at 2.912, 3 Al at 2.930, 3 Al at 2.953", "move_off_the_site_ang": 0.02, "bader_charge_e": -1.6, "segregation_on_the_coarser_mesh_eV": -0.046}}, {"height_ang": -6.93, "segregation_energy_eV": {"r2SCAN": -0.014}, "r2SCAN": {"without_the_guest": {"stacking": "cubic", "neighbours_ang": "12 Al at 2.822"}, "neighbours_ang": "6 Al at 2.912, 6 Al at 2.938", "move_off_the_site_ang": 0.0, "bader_charge_e": -1.6, "segregation_on_the_coarser_mesh_eV": -0.082}}, {"height_ang": -9.24, "role": "the reference", "stands_at_eV": 0.0, "r2SCAN": {"without_the_guest": {"stacking": "cubic", "neighbours_ang": "12 Al at 2.821"}, "neighbours_ang": "6 Al at 2.913, 6 Al at 2.938", "move_off_the_site_ang": 0.0, "bader_charge_e": -1.6}}], "change_in_the_fault's_energy_for_each_percent_of_those_sites_mJ_per_m2": {"about": "It's an estimate for dilute guests spread at random, with no segregation. One part sums the energies on the 5 atomic planes of Al nearest the fault, and is uncertain by about 1.6, from the reference alone. The other is from the clean fault's energies in our DFT code under biaxial strains of ±2%, as each per cent changes the lattice by +0.293%, taken as alike along all axes.", "r2SCAN": -5.5, "its_parts": {"from_the_sites": -5.8, "from_the_lattice": 0.2}}, "relaxation_volume_at_the_reference_from_the_cell's_pressure_r2SCAN_ang3": 14.0, "clean_fault_r2SCAN": {"energy_mJ_per_m2": 64.7, "expansion_along_the_normal_ang": 0.02, "volume_for_each_site_ang3": 15.91}, "perfect_crystal_r2SCAN": {"space_group": "Fm-3m (225)", "unstrained_cell_to_which_the_indices_refer": {"a_ang": 3.989, "b_ang": 3.989, "c_ang": 3.989, "alpha": 90.0, "beta": 90.0, "gamma": 90.0}, "bulk_modulus_at_fixed_shape_and_sites_GPa": 93}, "structures_r2SCAN": {"about": "The atoms are those nearest the guest, in Å from it, with z along the fault's normal.", "cell_ang": [[8.462, -4.885, 0.0], [0.0, 9.771, 0.0], [0.0, 0.0, 36.941]], "at_a_height_of_0.0_ang": ["Te 0.000 0.000 0.000", "Al 1.474 2.513 0.000", "Al 2.913 0.021 0.000", "Al -1.439 -2.533 0.000", "Al 1.439 -2.533 0.000", "Al -2.913 0.021 0.000", "Al -1.474 2.513 0.000", "Al -1.464 0.845 -2.425", "Al -1.464 0.845 2.425", "Al 0.000 -1.690 -2.425", "Al 0.000 -1.690 2.425", "Al 1.464 0.845 -2.425", "Al 1.464 0.845 2.425", "Al -2.797 -1.615 -2.328", "Al -2.797 -1.615 2.328", "Al 2.797 -1.615 -2.328", "Al 2.797 -1.615 2.328", "Al 0.000 3.230 -2.328", "Al 0.000 3.230 2.328", "Al -4.216 -2.434 0.000", "Al 0.000 4.869 0.000", "Al 4.216 -2.434 0.000", "Al -2.847 3.268 -2.348", "Al -2.847 3.268 2.348", "Al 1.407 -4.100 -2.348", "Al 1.407 -4.100 2.348", "Al -1.412 -0.815 -4.675", "Al -1.412 -0.815 4.675", "Al 0.000 1.630 -4.675", "Al 0.000 1.630 4.675"], "at_the_reference": ["Te 0.000 0.000 0.000", "Al 1.457 2.523 0.000", "Al 2.913 0.000 0.000", "Al -1.457 -2.523 0.000", "Al 1.457 -2.523 0.000", "Al -2.913 0.000 0.000", "Al -1.457 2.523 0.000", "Al 1.462 0.844 -2.405", "Al -1.462 -0.844 2.405", "Al 1.462 -0.844 2.405", "Al 0.000 -1.688 -2.405", "Al 0.000 1.688 2.405", "Al -1.462 0.844 -2.405", "Al 2.798 1.616 2.310", "Al -2.798 -1.616 -2.310", "Al 0.000 -3.231 2.310", "Al 2.798 -1.616 -2.310", "Al -2.798 1.616 2.310", "Al 0.000 3.231 -2.310", "Al 0.000 -4.885 0.000", "Al -4.231 2.443 0.000", "Al 2.843 -3.267 2.327", "Al 1.408 -4.095 -2.327", "Al -1.408 4.095 2.327", "Al -2.843 3.267 -2.327", "Al 1.411 0.815 4.658", "Al -1.411 -0.815 -4.658", "Al 0.000 -1.630 4.658", "Al 1.411 -0.815 -4.658", "Al -1.411 0.815 4.658"]}, "run_times": ["r²SCAN relaxation of the perfect crystal, in VASP (1 atoms): 258 s on 16 vCPUs (AMD EPYC).", "r²SCAN relaxation of a fault, with single points of it and of the perfect crystal, in VASP (16 atoms): 1,008 s on 32 vCPUs (AMD EPYC).", "a search of a guest's sites and forms on the learned potential PET-MAD (192 atoms): 76 s on 16 vCPUs (AMD EPYC).", "r²SCAN runs of the wide cell without a guest, in VASP, 2 runs (192 atoms): 2,862 to 6,340 s each on 32 vCPUs (AMD EPYC).", "r²SCAN relaxation and single point of a guest at one site, in VASP, 5 runs (192 atoms): 6,176 to 9,523 s each on 32 vCPUs (AMD EPYC, Intel Xeon).", "PBEsol search for the perfect crystal's volume, in VASP (1 atoms): 50 s on 16 vCPUs (AMD EPYC).", "PBEsol single points on r²SCAN's structures, in VASP, 3 runs (192 atoms): 2,105 to 2,984 s each on 32 vCPUs (AMD EPYC, Intel Xeon).", "RPBE search for the perfect crystal's volume, in VASP (1 atoms): 55 s on 16 vCPUs (AMD EPYC).", "RPBE single points on r²SCAN's structures, in VASP, 3 runs (192 atoms): 2,644 to 3,448 s each on 32 vCPUs (AMD EPYC)."]}